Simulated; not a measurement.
{"formula": "K2Sc2TiS6", "space_group": "C2/m", "property": "Bader charges", "method": {"name": "r²SCAN, with Bader's analysis of the density", "program": "our DFT code", "known_error": "In our tests on over 100 crystals, our DFT code's and VASP's mean charges of an element differed by 0.01 e in the median, and by about 0.3 e at most, in perchlorates, where our DFT code's match a calculation with all the electrons."}, "notes": ["A Bader charge is not an oxidation state: in a salt it's usually smaller, and in an alloy it also counts how the atoms share the space.", "Our own script averages the atoms' charges, and gives any maximum of the density on a bond between two like atoms of a non-metal or metalloid to those atoms.", "The remaining notes are on the crystal's structure and ground state.", "The gap in r²SCAN is typically 20 to 30% too narrow, by our tests."], "values": {"mean_charges_e": {"K": 0.83, "Sc": 1.87, "Ti": 1.93, "S": -1.22}, "mean_basin_volumes_Å3": {"K": 21.4, "Sc": 10.0, "Ti": 9.0, "S": 30.6}}, "structure": {"cell": {"a": 6.396, "b": 11.022, "c": 7.764, "beta": 106.42}, "sites": [["K", "4g", 0, 0.1699, 0], ["Sc", "4h", 0, 0.333, 0.5], ["Ti", "2c", 0, 0, 0.5], ["S", "4i", 0.2547, 0, 0.3138], ["S", "8j", 0.2243, 0.1591, 0.6874]], "relaxed_in": "r²SCAN", "starting_structure": "a calculated one from the Alexandria database"}, "ground_state": {"method": "r²SCAN", "program": "our DFT code", "energy_above_hull_meV_per_atom": 0, "magnetic_order": "none"}, "notes_on_the_results": {"notes": ["The basins leave out 3% of the cell, where the density is under 0.001 electrons per bohr³."]}, "run_times": {"this_property": ["Our DFT code, r²SCAN single point with Bader charges (11 atoms, 180 k-points): 21 s on 4 vCPUs (Intel Xeon)."]}}